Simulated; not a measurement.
{"property": "binding energies and charge levels of a defect pair", "host": "In₀.₅Ga₀.₅As, with In and Ga in alternate (001) planes (the real alloy is mostly random)", "formula": "InGaAs2", "space_group": "P-4m2", "defect": "Zn on a site of Ga next to a vacancy of Ga", "symbol": "Zn_Ga–v_Ga", "method": "The defects' values and the gaps are calculated by DFT, and not measured. The main ones are the hybrid HSE06's, with r²SCAN's beside them where those were obtained. The program is the DFT code, a plane-wave PAW code, at 420 eV, with one mean-value k-point in each supercell. In every functional the cell is held at r²SCAN's lattice, and the host's sites and the distances between them are r²SCAN's. At each charge r²SCAN relaxed many starts in the small cell (sites, bonds made or broken, spins and random moves), and the best of those in the main cell. HSE06 then relaxed the best few at the charges that might be stable, with further starts where a carrier might settle on one atom. In the main cell the lowest states' energies add r²SCAN's change from that k-point to a 2×2×2 mesh. Charged cells have Kumagai and Oba's correction (Phys. Rev. B 89, 195205), by our own code, with the static permittivity. Band edges are the perfect crystal's in the same functional, a hybrid's from a coarse mesh plus r²SCAN's change to a fine one, and they aren't shifted to the measured gap. As a check of the size, r²SCAN's lowest structures were relaxed again in the large cell. There is no spin–orbit coupling, dispersion term or vibrational energy. Each run's spin is collinear and fixed. Open shells with no net spin were tried only on dangling bonds in a covalent crystal, or where some moments had turned over by themselves. Holes on separate anions were mostly tried only with parallel spins, so their net spin is undecided.", "known_error": "Against 60 measured levels of pairs, most of them in Si and none a deep one in an oxide, this method's HSE06 missed by 0.09 eV on average and by at most 0.42, so close levels or spins may be in the wrong order, and 14 of the 60 came out metastable or at or beyond a band's edge. Against 18 measured binding energies HSE06 missed by 0.21 eV on average and by at most 0.74, nearly always binding too strongly. Other functionals' values weren't checked against measurements. Levels in wide-gap oxides and nitrides are probably less sure, since they move with the share of exact exchange. The large cell moved about 95% of r²SCAN's levels and bindings by 0.09 eV or less, though it tends to move a layered host's further. Searching 61 defects again, with three times the random moves, found a lower state in HSE06 for 5 of them, by 0.2 to 0.5 eV, and at 7 of 183 stable charges.", "definitions": "The two parts are nearest neighbours of their kinds of site, and an interstitial lies beside its partner or on an atom beside it. A binding energy is the separate parts' energy less the pair's, so it's positive where they attract. At a fixed charge the parts share it in the cheapest way that their counted states allow, which may leave a hole (h⁺) or an electron (e⁻) to the crystal. At a given Fermi level each has its own stable charge, and electrons come and go at that level. A neutral defect is the lowest of its neutral state and its charged ones with their carriers given to the crystal, at the band's edge or self-trapped. Each charge has the lowest sites, shape and spin that were found for it, so a level may join states on unlike sites. Levels are thermodynamic. Stable charges, structures and unlabelled values are HSE06's. A level at or just beyond an edge is of a localised state, and may lie inside the real gap, above all where HSE06's is too narrow. Another functional's values are for the same charges, from its own valence band, and may lie outside its own gap. They're left out where no such state was obtained in it, or its lowest isn't counted. A state isn't counted if a carrier has over 30% of its weight spread on the far half of the atoms, so shallow, hydrogen-like levels are missing, and such a donor or acceptor shows as charged across the gap. Nor is one in which the host breaks down at an extreme charge, by joining its anions with more holes than the parts bring or by further atoms leaving their sites, though most that have a milder charge's shape do count, as do most pairs with v_O at +2. Such states weren't searched in full. A state's energy is its cell's less the perfect cell's, with its electrons exchanged at the valence band's top and no reservoir for its atoms. Its nearest atoms are in Å from its middle. An atom's moment is the spin in its share of the cell, which can be a neighbour's dangling bond's. A small v is a vacancy.", "notes_with_values_in_HSE06_unless_they_name_another_method": ["Some of these results are doubtful; see the notes after them."], "band_gap_eV": {"HSE06": 0.63, "r2SCAN": 0.29}, "binding_energies": {"at_fixed_charge": [{"reaction": "Zn_Ga(-1) + v_Ga(-1) + h⁺ → Zn_Ga–v_Ga(-1)", "doubt": "Undecided, since in HSE06 it would move by +0.9 eV with the rearranged states that aren't counted.", "binding_eV": {"HSE06": 0.05}}, {"reaction": "Zn_Ga(-1) + v_Ga(-1) → Zn_Ga–v_Ga(-2)", "binding_eV": {"HSE06": -0.06, "r2SCAN": -0.27, "r2SCAN_in_the_large_cell": -0.27}}], "by_fermi_level_in_HSE06": [{"fermi_level": "the valence band's top", "reaction": "Zn_Ga(-1) + v_Ga(-1) → Zn_Ga–v_Ga(-1) + e⁻", "doubt": "Undecided, since in HSE06 it would move by +1.7 eV with the rearranged states that aren't counted.", "binding_eV": {"HSE06": 0.05}}, {"fermi_level": "mid-gap", "reaction": "Zn_Ga(-1) + v_Ga(-1) → Zn_Ga–v_Ga(-2)", "doubt": "Undecided, since in HSE06 it would move by +1.9 eV with the rearranged states that aren't counted.", "binding_eV": {"HSE06": -0.06}}, {"fermi_level": "the conduction band's bottom", "reaction": "Zn_Ga(-1) + v_Ga(-3) → Zn_Ga–v_Ga(-2) + 2 e⁻", "doubt": "Undecided, since in HSE06 it would move by +1.2 eV with the rearranged states that aren't counted.", "binding_eV": {"HSE06": -0.44}}], "between_neutral_defects_in_HSE06": {"doubt": "Undecided, since in HSE06 it would move by +2.4 eV with the rearranged states that aren't counted.", "binding_eV": {"HSE06": 0.05}, "with_their_carriers_in_the_crystal": ["Zn_Ga–v_Ga(-1)", "Zn_Ga(-1)", "v_Ga(-1)"]}}, "stable_charges_in_HSE06": [-1, -2], "charge_transition_levels": [{"transition": "(-1/-2)", "above_valence_band_eV": {"HSE06": 0.12}, "below_conduction_band_in_HSE06_eV": 0.51}], "levels_at_or_just_beyond_an_edge_in_HSE06": [{"transition": "(-2/-3)", "above_valence_band_eV": {"HSE06": 0.64, "r2SCAN": 0.39, "r2SCAN_in_the_large_cell": 0.34}, "below_conduction_band_in_HSE06_eV": -0.01}], "parts_alone": {"Zn_Ga": {"stable_charges_in_HSE06": [-1], "charge_transition_levels": []}, "v_Ga": {"stable_charges_in_HSE06": [-1, -2, -3], "charge_transition_levels": [{"transition": "(-1/-2)", "above_valence_band_eV": {"HSE06": 0.33, "r2SCAN": 0.25, "r2SCAN_in_the_large_cell": 0.21}, "below_conduction_band_in_HSE06_eV": 0.3}, {"transition": "(-2/-3)", "above_valence_band_eV": {"HSE06": 0.55, "r2SCAN": 0.41, "r2SCAN_in_the_large_cell": 0.41}, "below_conduction_band_in_HSE06_eV": 0.08}]}}, "states": [{"method": "HSE06, with r²SCAN's change to the finer mesh in its energy", "charge": 0, "stable_for_fermi_levels_eV": null, "net_spin_μB": 0, "structure": "One Zn lies on a 4-fold site of Ga, with 4 As at 2.47 to 2.50 Å. A 4-fold site of Ga is empty, 4.16 Å from the Zn.", "energy_eV": {"HSE06": 4253.22}, "of_which_Kumagai_Oba_correction_eV": 0}, {"method": "HSE06, with r²SCAN's change to the finer mesh in its energy", "charge": -1, "stable_for_fermi_levels_eV": [0.0, 0.12], "net_spin_μB": 1, "structure": "One Zn lies on a 4-fold site of Ga, with 4 As at 2.46 to 2.49 Å. A 4-fold site of Ga is empty, 4.21 Å from the Zn. Its largest moments, in μB, are 0.67 on As, -0.56 on As and 0.39 on As. With opposed moments it may be a broken-symmetry stand-in, in which case the true spin state and the gaps to other spins may differ.", "energy_eV": {"HSE06": 4253.16}, "of_which_Kumagai_Oba_correction_eV": 0.15, "nearest_atoms": ["Zn 0.00 2.10 -0.04", "As -0.01 -3.96 1.17", "As -2.03 -2.10 -1.23", "As -2.10 2.06 -1.33", "As 2.10 2.07 -1.33", "As 0.00 4.13 1.41", "As 0.00 0.05 1.38", "As 2.18 -2.09 -1.35"], "next_state_found": {"method": "HSE06, with r²SCAN's change to the finer mesh in its energy", "higher_by_eV": {"HSE06": 0.06}, "net_spin_μB": 1, "structure": "One Zn lies on a 4-fold site of Ga, with 4 As at 2.47 to 2.50 Å. A 4-fold site of Ga is empty, 4.17 Å from the Zn. Its largest moments, in μB, are 0.53 on As, 0.21 on As and 0.20 on As."}}, {"method": "HSE06, with r²SCAN's change to the finer mesh in its energy", "charge": -2, "stable_for_fermi_levels_eV": [0.12, 0.63], "net_spin_μB": 0, "structure": "One As lies between the sites, with 3 As at 2.60 to 3.23 Å and 2 In at 2.70 to 2.72 Å. One Zn lies 0.51 Å from a 4-fold site of Ga, with 3 As at 2.42 Å. A 4-fold site of Ga is empty, 1.41 Å from the As and 4.58 Å from the Zn. A 4-fold site of As is empty, 1.24 Å from the As and 2.99 Å from the Zn. The two empty sites are 2.48 Å apart. Those two atoms are 3.96 Å apart.", "energy_eV": {"HSE06": 4253.276}, "of_which_Kumagai_Oba_correction_eV": 0.429, "nearest_atoms": ["As 1.01 0.02 -0.57", "Zn -2.69 -0.01 0.84", "As 3.59 0.01 -0.96", "As 1.89 1.96 1.79", "As 1.89 -1.98 1.81", "In 0.03 -1.87 -2.26", "In 0.04 1.88 -2.27", "As -2.22 -2.12 1.93", "As -4.44 0.00 -0.84", "As -2.22 2.11 1.93"], "next_state_found": {"method": "HSE06, with r²SCAN's change to the finer mesh in its energy", "higher_by_eV": {"HSE06": 0.14}, "net_spin_μB": 2, "structure": "One Zn lies on a 4-fold site of Ga, with 4 As at 2.47 to 2.49 Å. A 4-fold site of Ga is empty, 4.20 Å from the Zn. Its largest moments, in μB, are 0.64 on As, 0.36 on As and 0.17 on As."}}, {"method": "HSE06, with r²SCAN's change to the finer mesh in its energy", "charge": -3, "stable_for_fermi_levels_eV": null, "net_spin_μB": 1, "structure": "One Zn lies on a 4-fold site of Ga, with 4 As at 2.48 to 2.49 Å. A 4-fold site of Ga is empty, 4.19 Å from the Zn. Its largest moments, in μB, are 0.64 on As.", "energy_eV": {"HSE06": 4253.915}, "of_which_Kumagai_Oba_correction_eV": 0.883}, {"method": "HSE06, with r²SCAN's change to the finer mesh in its energy", "charge": -4, "stable_for_fermi_levels_eV": null, "net_spin_μB": 0, "structure": "One Zn lies on a 4-fold site of Ga, with 4 As at 2.45 to 2.53 Å. A 4-fold site of Ga is empty, 4.01 Å from the Zn.", "energy_eV": {"HSE06": 4254.91}, "of_which_Kumagai_Oba_correction_eV": 1.492}], "search": {"charges_tried": [-6, -5, -4, -3, -2, -1, 0, 1, 2], "r2SCAN_relaxations_in_the_small_cell": 408, "r2SCAN_relaxations_in_the_main_cell": 86, "HSE06_relaxations": 14}, "host_crystal": {"lattice": "relaxed in r²SCAN", "primitive_cell_Å": ["4.1527 0.0000 0.0000", "0.0000 4.1527 0.0000", "0.0000 0.0000 5.9236"], "atoms_Å": ["In 0.0000 0.0000 0.0000", "Ga 2.0764 2.0764 2.9618", "As 0.0000 2.0764 1.5987", "As 2.0764 0.0000 4.3249"], "static_permittivity_in_r2SCAN_xx_yy_zz": [13.7, 13.7, 13.3], "supercells": {"small": {"atoms": 64, "nearest_image_Å": 11.7}, "main": {"atoms": 216, "nearest_image_Å": 17.6, "matrix": [[3, -3, 0], [3, 3, 0], [0, 0, 3]], "k_point": [0.23, -0.23, -0.25]}, "large": {"atoms": 408, "nearest_image_Å": 24.2}}}, "notes_on_the_results": {"notes_with_values_in_HSE06_unless_they_name_another_method": ["Zn_Ga–v_Ga(-1) is metastable: in r²SCAN the same atoms are 0.41 eV lower as another defect, which isn't counted and wasn't itself searched. There: One As lies 0.44 Å from a 4-fold site of Ga, with 3 As at 2.48 to 2.82 Å. One Zn lies 0.49 Å from a 4-fold site of Ga, with 3 As at 2.40 to 2.41 Å. A 4-fold site of As is empty, 2.25 Å from the As and 2.97 Å from the Zn. Those two atoms are 4.52 Å apart. Of the host's other atoms, these have drawn together: In–In from 4.15 to 3.02 Å. Its largest moments, in μB, are 0.26 on As and 0.15 on As.", "Zn_Ga–v_Ga(-1) is metastable: in HSE06 the same atoms are 0.83 eV lower as another defect, which isn't counted and wasn't itself searched. There: One As lies 0.47 Å from a 4-fold site of Ga, with 3 As at 2.47 to 2.82 Å. One Zn lies 0.48 Å from a 4-fold site of Ga, with 3 As at 2.41 to 2.43 Å. A 4-fold site of As is empty, 2.25 Å from the As and 2.97 Å from the Zn. Those two atoms are 4.52 Å apart. Of the host's other atoms, these have drawn together: In–In from 4.15 to 3.02 Å. Its largest moments, in μB, are 0.30 on As and 0.16 on As.", "Zn_Ga–v_Ga(-2) was, in r²SCAN, 0.26 eV lower with its parts further apart, which isn't counted.", "Zn_Ga–v_Ga(-2) has more of the host's atoms off their sites than at -4, so its further carriers may be held by the rearranged host as much as by the defect.", "In HSE06, for Fermi levels from 0.00 to 0.63 eV, the atoms of Zn_Ga–v_Ga are lowest at the charge 0, by up to 2.37 eV, with an atom on or near another's site. That is taken as another defect and isn't counted, so the charges that are given as stable there are only metastable. There: One As lies on a 4-fold site of Ga, with 3 As at 2.48 to 2.50 Å. One Zn lies 0.48 Å from a 4-fold site of Ga, with 3 As at 2.41 to 2.42 Å. A 4-fold site of As is empty, 2.41 Å from the As and 2.96 Å from the Zn. Those two atoms are 4.56 Å apart. Of the host's other atoms, these have drawn together: In–In from 4.15 to 3.01 Å.", "v_Ga(-1) has another spin within 0.1 eV, so its spin is undecided.", "In r²SCAN, at some Fermi levels, the atoms of v_Ga are lower as another defect of charge +1, which isn't counted. There: One As lies on a 4-fold site of Ga, with 3 As at 2.48 to 2.51 Å. A 4-fold site of As is empty, 2.41 Å from the As. Of the host's other atoms, these have drawn together: In–In from 4.15 to 3.02 Å.", "v_Ga(+3) has a state in which atoms of the host have joined or left their sites to take the further holes, which isn't counted. It would lie under the less positive charges for a Fermi level below 0.16 eV."]}, "run_times": ["search of many r²SCAN relaxations, four at a time, in the small cell, 14 runs (63 to 64 atoms): 1,554 to 3,202 s each on 16 vCPUs (AMD EPYC).", "r²SCAN relaxation, in the main cell, 89 runs: 7 to 35 s each on one H100.", "HSE06 band edges, in the primitive cell (4 atoms): 13 s on 32 vCPUs (AMD EPYC).", "r²SCAN band edges, in the primitive cell, 2 runs (4 atoms): 5 to 14 s each on 32 vCPUs (AMD EPYC).", "HSE06 relaxation, in the main cell, 15 runs: 20 to 95 s each on one H100.", "r²SCAN single point, in the main cell on 2×2×2 k-points, 23 runs: 12 to 28 s each on one H100.", "r²SCAN single point, in the main cell, 10 runs: 5 to 10 s each on one H100.", "r²SCAN relaxation, in the large cell, 6 runs: 15 to 78 s each on one H100."]}